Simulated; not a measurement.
{"material": "amorphous SiO₂/largely crystalline HfO₂ with an oxide layer of 75% Sr and 25% Ba", "family": "dipole layers between amorphous silica and largely crystalline hafnia", "design": {"dopant": "Ba", "codopant": "Sr", "share": 75}, "added_cations_1e14_per_cm2": {"Ba": 1.81, "Sr": 5.44}, "method": "Learned potentials made this structure. NEP89 quenched the two films, and PET-MAD relaxed them, and then, with every mass set to 25 u, melted the middle of the stack at 5000 K, held it at 3200 K for 4.5 ps, cooled it to 1400 K in 9 ps and then to 100 K, and relaxed it. r²SCAN at 500 eV (PAW, Γ point, dipole correction) then relaxed it for up to 12 steps, towards 0.12 eV/Å. Atoms tagged 0 stayed where the potentials put them, and those tagged 2 moved as one body. The undoped stacks' and crystalline oxides' values were calculated beforehand in the DFT code, with the same PAW files. A threshold shift is the vacuum step of a blank, which is the same stack with a layer of HfO₂, less this stack's.", "check_against_measurements": "This method missed its check: for six elements, differences between mean shifts were 0.32 V off, where 0.25 was allowed and predicting no change gives 0.44. That supports a large change's direction, and not its size. The other quantities are unchecked. No measured shift was compared for Ba. Measured with Sr alone, in other stacks: the most negative of five caps of unknown dose (Kirsch et al., Applied Physics Letters, 2008), whose shifts were 0.25 to 0.6 V in size (Sivasubramani et al., VLSI Symposium 2007).", "limits": "There is no silicon channel, gate metal or fixed charge, and the layer was put at the interface by hand. The potentials have no explicit long-range electrostatics. PET-MAD's energies favour large dipoles more than r²SCAN's do, so it probably exaggerates differences between layers. The slab's free faces can set its gap. The melt's height is fixed by an assumed volume for each oxide, which the added thickness mostly repeats.", "note": "This is one small glass. Its step scatters from glass to glass by 0.6 to 1.2 V, depending on the layer, so only the mean of many is a prediction. A state's shares are as the DFT code divides it among the atoms, and another division would give other shares.", "zero_of_the_shifts": "The blank only adds HfO₂ to HfO₂, which should shift nothing, yet its vacuum step lies 0.26 ± 0.05 V from that of the stack with no layer, for an unknown cause. So the zero of these shifts is unsure by about that much, and those from the blank were mostly more negative than the measured ones.", "threshold_shift_of_all_cells_V": {"mean": -1.08, "standard_error": 0.088, "cells": 127, "mean_from_the_stack_with_no_layer": -0.823}, "r2SCAN": {"vacuum_step_hafnia_less_silica_eV": -0.369, "slab_gap_eV": 4.159, "highest_filled_state_shares": {"O": 0.95, "Si": 0.0, "Hf": 0.05, "Ba": 0.0, "Sr": 0.0}, "lowest_empty_state_shares": {"O": 0.62, "Si": 0.04, "Hf": 0.18, "Ba": 0.07, "Sr": 0.08}, "threshold_shift_V": -1.537, "largest_force_left_eV_per_angstrom": 0.084, "dopants": {"Ba": {"effective_coordination_number": 6.07, "oxygen_bond_angstrom": 2.755, "share_of_its_oxygens_on_Si": 0.54, "share_of_its_oxygens_on_Hf": 0.54}, "Sr": {"effective_coordination_number": 5.15, "oxygen_bond_angstrom": 2.546, "share_of_its_oxygens_on_Si": 0.54, "share_of_its_oxygens_on_Hf": 0.62}}, "Si_O_Si_bridges": 43, "oxygens_on_one_Si": 11, "O_O_bonds": 0}, "structure_from_the_learned_potentials": {"cell_angstrom": [10.5, 10.5, 29.0], "elements": "O O O O O Si O Si O O O O Si O Si O Si O Si O O O O Si O Si Si Si O Si O O O Si O Si Si O Si Si O O Si O O Si O Si O O O O O O O Si Si O O O O Si O O O O O O Si O O Si O Hf O O O O Hf Hf O O Hf O O Hf O O Hf O Hf O O O O O Hf O Hf O O O O O O O Hf O O O Hf Hf Hf O O Hf O Hf Hf O O O Hf Hf Hf O O O O O O Hf Hf Hf O O Hf O O O O O O Hf Ba Sr Sr O O Sr Sr O Sr Ba O O O O Sr O", "tags": "0001011101010110011000000001011011100000001011011100110001011111101111011222212112112211212122221211222212212112211212122211112221121112111112121111111111111111", "positions_angstrom": [[1.98, 3.914, 7.787], [7.871, 2.614, 7.905], [5.545, 5.747, 6.409], [5.727, 8.132, 10.424], [4.013, 0.08, 5.829], [1.766, 0.89, 12.182], [3.359, 6.195, 9.226], [2.992, 7.387, 10.317], [9.98, 6.447, 5.027], [8.534, 0.841, 13.806], [4.756, 4.007, 8.177], [6.266, 0.529, 11.52], [0.583, 4.335, 8.517], [7.286, 9.882, 9.323], [5.778, 6.699, 11.348], [0.914, 9.46, 8.767], [7.845, 2.907, 6.29], [2.965, 0.433, 13.12], [2.263, 10.178, 9.289], [8.814, 4.104, 5.769], [8.344, 1.584, 5.455], [6.611, 7.559, 8.086], [1.002, 4.284, 5.373], [5.262, 9.753, 6.445], [1.362, 9.98, 6.253], [8.335, 0.04, 5.977], [10.143, 5.045, 5.868], [9.355, 10.162, 13.014], [5.351, 8.254, 5.822], [8.398, 5.146, 11.442], [1.573, 2.541, 12.164], [2.798, 0.661, 8.081], [9.844, 5.861, 11.852], [7.592, 0.216, 10.685], [0.334, 0.364, 12.76], [9.176, 7.733, 5.666], [5.084, 4.227, 6.607], [10.095, 8.07, 6.962], [2.203, 3.553, 6.199], [0.196, 9.522, 7.318], [6.27, 3.27, 6.039], [4.989, 9.603, 8.032], [2.714, 3.708, 11.968], [9.394, 0.018, 7.232], [8.379, 1.619, 10.279], [4.198, 4.796, 9.519], [2.123, 1.965, 5.894], [0.823, 5.849, 11.254], [8.654, 9.854, 11.585], [5.393, 5.253, 10.543], [6.756, 10.362, 6.316], [8.835, 9.25, 5.048], [1.817, 5.072, 12.306], [7.459, 6.421, 11.201], [10.26, 2.956, 8.69], [2.582, 0.539, 6.481], [6.294, 7.138, 6.539], [5.818, 6.884, 12.975], [7.734, 7.048, 5.858], [3.899, 7.11, 11.614], [8.453, 4.201, 10.096], [6.623, 6.311, 17.434], [8.069, 4.25, 12.738], [3.17, 8.902, 9.764], [1.985, 0.535, 10.616], [10.331, 5.324, 7.47], [3.318, 3.752, 10.445], [0.819, 4.959, 9.938], [8.733, 2.823, 9.253], [3.868, 3.591, 13.062], [3.7, 4.014, 5.791], [6.116, 8.811, 8.993], [6.777, 7.837, 18.017], [1.816, 7.345, 22.445], [5.313, 0.662, 23.973], [0.065, 0.976, 22.146], [5.312, 3.469, 23.911], [1.038, 4.683, 18.562], [8.816, 2.095, 22.44], [5.337, 1.192, 18.53], [5.314, 7.812, 20.343], [1.813, 0.662, 23.968], [1.862, 0.894, 18.969], [3.834, 0.08, 19.225], [5.317, 8.722, 23.919], [5.317, 7.346, 22.449], [1.181, 2.035, 15.343], [6.179, 5.189, 18.563], [3.566, 10.011, 23.544], [1.905, 7.342, 20.229], [0.067, 10.013, 23.542], [10.439, 4.583, 16.058], [3.565, 0.977, 22.152], [8.816, 5.91, 23.97], [5.311, 5.909, 23.972], [7.07, 8.754, 21.967], [8.853, 0.903, 18.497], [0.065, 6.229, 22.15], [7.074, 0.422, 15.271], [2.976, 4.416, 16.325], [1.814, 5.909, 23.966], [3.565, 6.229, 22.15], [1.812, 3.469, 23.905], [7.065, 6.23, 22.157], [5.343, 0.217, 16.679], [3.559, 3.499, 21.955], [0.063, 4.758, 23.535], [1.714, 9.817, 20.213], [0.065, 8.749, 21.964], [8.933, 4.695, 19.188], [0.016, 3.503, 19.871], [3.561, 4.759, 23.536], [5.314, 2.095, 22.443], [8.781, 2.325, 20.254], [6.392, 9.098, 14.865], [7.067, 10.012, 23.548], [5.441, 2.521, 20.109], [1.814, 2.094, 22.437], [7.213, 8.623, 19.857], [1.819, 8.72, 23.914], [8.814, 3.471, 23.909], [0.06, 3.5, 21.952], [1.422, 3.337, 16.795], [4.922, 8.642, 16.455], [0.115, 8.606, 19.659], [8.975, 9.873, 19.765], [7.063, 3.503, 21.958], [7.066, 0.98, 22.159], [8.817, 8.721, 23.922], [6.678, 10.452, 19.16], [0.386, 10.219, 18.139], [7.064, 4.76, 23.541], [7.104, 3.627, 19.671], [3.45, 8.673, 19.886], [8.841, 7.467, 20.307], [8.82, 0.663, 23.97], [9.824, 5.676, 17.627], [1.647, 2.31, 20.327], [2.94, 1.949, 17.608], [8.502, 0.373, 16.654], [0.048, 2.218, 18.264], [3.574, 8.753, 21.963], [9.514, 8.872, 13.949], [8.817, 7.348, 22.45], [0.86, 9.692, 15.649], [4.806, 9.337, 12.752], [3.469, 5.538, 18.536], [7.177, 2.344, 18.149], [0.017, 7.47, 17.933], [9.956, 2.978, 13.943], [3.725, 1.927, 15.072], [8.024, 5.958, 16.682], [6.128, 2.807, 12.332], [3.637, 6.023, 14.334], [3.72, 8.012, 17.989], [5.487, 6.573, 16.272], [1.442, 7.276, 10.858], [3.534, 8.616, 15.14], [7.807, 7.089, 14.246], [6.035, 1.876, 14.524]]}, "structure_after_r2SCAN": {"cell_angstrom": [10.5, 10.5, 29.0], "elements": "O O O O O Si O Si O O O O Si O Si O Si O Si O O O O Si O Si Si Si O Si O O O Si O Si Si O Si Si O O Si O O Si O Si O O O O O O O Si Si O O O O Si O O O O O O Si O O Si O Hf O O O O Hf Hf O O Hf O O Hf O O Hf O Hf O O O O O Hf O Hf O O O O O O O Hf O O O Hf Hf Hf O O Hf O Hf Hf O O O Hf Hf Hf O O O O O O Hf Hf Hf O O Hf O O O O O O Hf Ba Sr Sr O O Sr Sr O Sr Ba O O O O Sr O", "tags": "0001011101010110011000000001011011100000001011011100110001011111101111011222212112112211212122221211222212212112211212122211112221121112111112121111111111111111", "positions_angstrom": [[1.98, 3.914, 7.787], [7.871, 2.614, 7.905], [5.545, 5.747, 6.409], [5.747, 8.218, 10.394], [4.013, 0.08, 5.829], [1.862, 1.0, 12.115], [3.374, 6.239, 9.143], [3.01, 7.409, 10.258], [9.98, 6.447, 5.027], [8.67, 0.972, 13.581], [4.756, 4.007, 8.177], [6.34, 0.542, 11.474], [0.583, 4.335, 8.517], [7.329, 9.923, 9.259], [5.799, 6.763, 11.27], [0.914, 9.46, 8.767], [7.845, 2.907, 6.29], [3.124, 0.631, 13.0], [2.263, 10.189, 9.279], [8.814, 4.104, 5.769], [8.344, 1.584, 5.455], [6.611, 7.559, 8.086], [1.002, 4.284, 5.373], [5.262, 9.753, 6.445], [1.362, 9.98, 6.253], [8.335, 0.04, 5.977], [10.143, 5.045, 5.868], [9.48, 10.232, 12.893], [5.351, 8.254, 5.822], [8.399, 5.24, 11.35], [1.588, 2.633, 12.073], [2.798, 0.661, 8.081], [9.842, 5.95, 11.789], [7.66, 0.236, 10.636], [0.493, 0.356, 12.695], [9.176, 7.733, 5.666], [5.084, 4.227, 6.607], [10.095, 8.07, 6.962], [2.203, 3.553, 6.199], [0.196, 9.522, 7.318], [6.27, 3.27, 6.039], [4.989, 9.603, 8.032], [2.724, 3.806, 11.93], [9.394, 0.018, 7.232], [8.395, 1.676, 10.273], [4.207, 4.849, 9.481], [2.123, 1.965, 5.894], [0.826, 5.911, 11.214], [8.78, 9.881, 11.467], [5.433, 5.308, 10.462], [6.756, 10.362, 6.316], [8.835, 9.25, 5.048], [1.813, 5.154, 12.278], [7.48, 6.514, 11.062], [10.26, 2.956, 8.69], [2.582, 0.539, 6.481], [6.294, 7.138, 6.539], [5.882, 6.965, 12.882], [7.734, 7.048, 5.858], [3.942, 7.109, 11.525], [8.455, 4.267, 10.02], [6.782, 6.629, 17.204], [8.045, 4.358, 12.639], [3.186, 8.93, 9.737], [2.03, 0.603, 10.558], [10.331, 5.324, 7.47], [3.316, 3.833, 10.404], [0.82, 4.986, 9.922], [8.738, 2.86, 9.24], [3.911, 3.718, 12.979], [3.7, 4.014, 5.791], [6.155, 8.85, 8.964], [6.919, 8.175, 17.742], [2.003, 7.72, 22.157], [5.5, 1.037, 23.685], [0.252, 1.35, 21.858], [5.499, 3.844, 23.622], [1.198, 5.053, 18.319], [9.004, 2.47, 22.152], [5.523, 1.542, 18.263], [5.493, 8.166, 20.062], [2.0, 1.037, 23.68], [2.051, 1.25, 18.715], [4.028, 0.44, 18.987], [5.504, 9.097, 23.631], [5.504, 7.721, 22.161], [1.335, 2.352, 15.128], [6.34, 5.53, 18.34], [3.754, 10.385, 23.256], [2.085, 7.705, 19.948], [0.254, 10.387, 23.254], [10.587, 4.908, 15.826], [3.752, 1.351, 21.864], [9.003, 6.284, 23.682], [5.498, 6.283, 23.684], [7.257, 9.129, 21.679], [9.027, 1.256, 18.235], [0.252, 6.603, 21.862], [7.202, 0.64, 15.053], [3.146, 4.749, 16.197], [2.001, 6.283, 23.678], [3.752, 6.604, 21.862], [1.999, 3.844, 23.617], [7.252, 6.605, 21.869], [5.501, 0.462, 16.445], [3.746, 3.873, 21.667], [0.25, 5.133, 23.247], [1.898, 10.181, 19.952], [0.252, 9.124, 21.676], [9.102, 5.044, 18.919], [0.18, 3.86, 19.601], [3.748, 5.134, 23.248], [5.501, 2.469, 22.155], [8.961, 2.674, 19.973], [6.535, 9.313, 14.628], [7.254, 10.387, 23.26], [5.627, 2.855, 19.844], [2.001, 2.469, 22.149], [7.392, 8.977, 19.578], [2.006, 9.095, 23.626], [9.001, 3.845, 23.621], [0.247, 3.875, 21.664], [1.575, 3.666, 16.563], [5.081, 8.89, 16.209], [0.298, 8.975, 19.38], [9.149, 10.225, 19.495], [7.25, 3.878, 21.669], [7.253, 1.354, 21.871], [9.004, 9.096, 23.634], [6.869, 10.806, 18.883], [0.55, 10.584, 17.898], [7.251, 5.134, 23.253], [7.286, 3.975, 19.407], [3.639, 9.046, 19.616], [9.032, 7.822, 20.002], [9.007, 1.038, 23.682], [10.013, 6.038, 17.386], [1.835, 2.69, 20.04], [3.134, 2.262, 17.348], [8.664, 0.722, 16.396], [0.23, 2.574, 17.992], [3.761, 9.127, 21.675], [9.612, 8.973, 13.87], [9.004, 7.723, 22.162], [1.009, 9.842, 15.499], [4.861, 9.43, 12.649], [3.59, 5.884, 18.412], [7.349, 2.705, 17.873], [0.217, 7.845, 17.622], [9.966, 3.164, 13.859], [3.873, 2.095, 14.92], [8.194, 6.281, 16.472], [6.144, 2.899, 12.12], [3.736, 6.188, 14.209], [3.86, 8.336, 17.74], [5.655, 6.843, 16.033], [1.463, 7.322, 10.798], [3.679, 8.836, 14.904], [7.903, 7.23, 14.082], [6.197, 2.114, 14.328]]}, "run_times": ["melt and quench of 2 cells with the learned potential PET-MAD, 64 runs (160 atoms): 2,636 to 7,212 s each on 4 vCPUs (AMD EPYC, Intel Xeon).", "r²SCAN relaxation, 127 runs (160 atoms): 93 to 1,221 s each on 16 vCPUs (AMD EPYC, Intel Xeon).", "HSE06 single point, 4 runs (160 atoms): 686 to 1,504 s each on 16 vCPUs (AMD EPYC, Intel Xeon)."]}